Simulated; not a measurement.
{"film": "amorphous In–Ga–Zn oxide (In:Ga:Zn = 2:1:3)", "defect": "one added H", "method": "Plane-wave PAW DFT in VASP 6.6.1, with the potentials In_d, Ga_d_GW, Zn, O and H, at 450 eV, in a periodic amorphous cell of about 72 metal atoms, made self-consistent at the one k-point (¼, ¼, ¼). Each run begins with a rough one in PBEsol, which in a charged cell gives a BRMIX warning, as it starts from neutral atoms. Every run is a single point at a structure that r²SCAN relaxed in our DFT code, in a cell that a learned potential had quenched. A defect's structure is a minimum from a search about one site. It needn't be the lowest there, nor its charge the stable one. The cell has one defect for about 100 O, and a uniform background cancels any charge. Its O are matched to the perfect film's by the least movement, which also names any vacant site, and a distance from the defect is from the nearest of that site and its H. r²SCAN and LAK are meta-GGAs, and HSE06 is a screened hybrid. A shift is a core electron's binding energy, as XPS sees it, less its element's mean in the perfect cell. An initial-state shift has no hole, and is that of the depth of r²SCAN's 1s level, for the metals too. A shift with the hole comes from the cost in total energy of taking an electron from one atom's O 1s, In 3d, Ga 2p or Zn 2p shell and out of the cell, while the valence electrons relax, without spin, and the atoms and the other core electrons are held. That cost less the 1s level's depth is set against its mean over eight O, or two atoms of that metal, drawn at random from the perfect cell, and the difference is added to the initial-state shift. A defect's cell is aligned with the perfect one on the levels of the half of the atoms that lie furthest from the defect. The atoms described are any hydroxyl's O, the nearest metal to any H on metal and, where electrons are trapped, the nearby metal or pair of metals whose spheres gain most s electrons in r²SCAN. Beside an H, those must also match the metals that hold the electrons in our DFT code. If that leaves no O or no metal, the most changed one is added, which is that within 4 Å whose 1s level the defect moves most, up or down. In, Ga and Zn count as bonded to O within 2.65, 2.35 and 2.5 Å, and to H within 2.45, 2.2 and 2.25, and H to O within 1.3.", "film's_making": "The film is modelled by 7 cubic, periodic and stoichiometric cells of 162 atoms, with no surface and no hydrogen of their own. A learned potential cooled each from a melt, at 10 K/ps from 1,900 to 700 K, at no pressure. 3 more of this film's cells were dropped for beginning to crystallise. r²SCAN relaxed the cells to zero pressure, though a cube keeps a shear stress of about 1 GPa, and aged them: it put a vacancy (neutral, and +2) or a proton at each O, or a hydride beside each metal atom, relaxed, undid that and relaxed again, and kept any form that was over 0.04 eV lower with no O–O or metal–metal bond. A wider search can still find lower ones. A sputtered or ALD film isn't made so, and its structure may differ.", "known_errors": "An initial-state shift can have the wrong sign beside a defect: in our first 450 or so defects, r²SCAN's hole added 0.4 to 1.0 eV at a hydroxyl, and took 0.3 to 1.0 eV from a metal with trapped electrons, 0.2 ± 0.1 from a hydride's metal and 0.1 ± 0.2 from an O beside a vacancy. Beside a charged defect that was alone, with no free carriers, the shifts would be roughly 0.2 eV higher for each positive charge and lower for each negative one, which can be 100% of them, and that isn't added. The few drawn atoms leave the zero of the shifts with a hole unsure by about 0.04 eV, or 8% of a shift of 0.5 eV. In five defects' cells, a cutoff of 600 eV or four k-points moved r²SCAN's shifts by at most 0.01 eV, or 2% of their mean size. Between gases, such shifts were within about 5% of those of PySCF with all electrons, though each metal had only two or three gases. No larger cell was tried, and no second code has repeated a film.", "lab_check": "Against hydroxyls' measured O 1s shifts in eight crystalline hydroxides and oxyhydroxides, r²SCAN's were 14% (0.16 eV) off on average, mostly too small, which passes our bar of 25%. LAK's and HSE06's were 12% off. In amorphous InGaZnO₄, ZnGa₂O₄ and ZnAl₂O₄, seven separations of O 1s from a metal's line, less the same in that metal's own oxide, were 92% (0.23 eV) off in r²SCAN, which misses that bar, though the sources themselves scatter by 0.1 to 0.3 eV. The shifts of metal–metal bonds in GaSe and InSe had the right sign and were 33% too small, but are too few for a test. No shift at a vacancy or a hydride was checked.", "series": "XPS shifts: added H atoms in amorphous In–Ga–Zn oxide (In:Ga:Zn = 2:1:3)", "cell": {"name": "cell 7, site 115", "atoms_with_no_defect": "In24 Ga12 Zn36 O90", "side_Å": 12.76, "film's_density_g/cm³": 6.06}, "charge": "−1", "hydrogen_is": "H on metal", "atoms_within_4_Å_of_the_defect_or_described_below,_by_their_numbers_in_this_cell,_xyz_in_Å": "H 162: 0.00 0.00 0.00; In 4: -0.18 -1.44 1.16; O 115: 0.01 -1.17 -2.10; In 1: 1.91 -1.05 -1.24; In 13: -1.17 1.71 1.42; O 78: 0.24 0.47 2.48; Zn 54: 1.89 0.85 1.48; O 106: 2.02 -1.33 0.94; Ga 30: 1.19 2.19 -1.07; O 101: -2.21 -1.41 0.78; O 125: 0.59 2.61 0.61; O 119: -2.37 1.37 -0.24; O 112: 2.49 0.97 -0.75; In 19: -2.70 -0.57 -1.00; O 88: -0.16 2.11 -2.33; In 17: -0.42 0.33 -3.51; Zn 48: -2.00 2.70 -1.53; O 110: -0.44 -3.67 0.27; O 95: -2.43 -0.01 -3.01; O 147: -0.71 -2.45 2.92", "about_this_form": ["This form came from a search for H on metal, which usually isn't the lowest at this charge: in r²SCAN a hydroxyl beside a metal–metal bond is often lower."], "atoms": [{"line": "O 1s of atom 115", "is": "the most changed O within 4 Å", "neighbours_(and_how_many_O_each_metal_has)": "Zn at 1.95 Å (5 O), In at 2.08 Å (5 O), In at 2.10 Å (5 O)", "from_the_defect_Å": 2.4, "in_the_perfect_film": "Zn at 2.06 Å (5 O), In at 2.09 Å (5 O), In at 2.17 Å (5 O)", "moved_from_there_Å": 0.26, "initial-state_shift_in_r²SCAN_eV": -0.5, "of_which_the_change_from_the_perfect_film_eV": -0.47, "shift_with_the_hole_eV": {"r²SCAN": -0.7, "LAK": -0.72, "HSE06": -0.71}}, {"line": "In 3d of atom 4", "is": "the nearest metal to an H on metal", "neighbours": "O at 2.06, 2.09, 2.21, 2.36 and 2.41 Å; H at 1.86 Å; nearest metal Zn at 3.11 Å", "from_the_defect_Å": 1.86, "in_the_perfect_film": "O at 2.02, 2.08, 2.10, 2.30 and 2.31 Å; nearest metal Zn at 3.24 Å", "moved_from_there_Å": 0.16, "initial-state_shift_in_r²SCAN_eV": -0.07, "of_which_the_change_from_the_perfect_film_eV": -0.38, "shift_with_the_hole_eV": {"r²SCAN": -0.27, "LAK": -0.27, "HSE06": -0.28}}], "other_atoms_within_4_Å": {"columns": "the atom (and its neighbours), its distance from the defect in Å, its initial-state shift in r²SCAN, and the change in that from the perfect film, in eV", "rows": ["In 1 (5 O) 2.51 0.05 -0.06", "In 13 (5 O) 2.51 -0.15 -0.05", "O 78 (In2Zn2) 2.54 -0.09 -0.46", "Zn 54 (5 O) 2.55 0.57 -0.16", "O 106 (In3Zn) 2.59 0.14 -0.33", "Ga 30 (4 O) 2.71 0.18 -0.11", "O 101 (In2Zn) 2.73 -0.78 -0.39", "O 125 (In2GaZn) 2.75 -0.10 -0.22", "O 119 (In2Zn) 2.75 -0.57 -0.06", "O 112 (InGaZn2) 2.77 0.43 -0.15", "In 19 (5 O) 2.94 -0.23 -0.01", "O 88 (InGaZn2) 3.15 0.39 -0.04", "In 17 (5 O) 3.55 -0.29 -0.17", "Zn 48 (4 O) 3.69 -0.46 -0.03", "O 110 (InGaZn2) 3.71 0.29 -0.10", "O 95 (In2Zn2) 3.87 -0.18 -0.06", "O 147 (In2GaZn) 3.87 0.38 -0.02"]}, "initial-state_shifts_in_r²SCAN_of_the_cell's_90_O": {"mean_change_from_the_perfect_film_of_the_11_within_4_Å_eV": -0.21, "greatest_eV": {"here": 0.82, "at_the_same_sites_in_the_perfect_film": 0.89}, "number_over_+0.8_eV": {"here": 1, "at_the_same_sites_in_the_perfect_film": 1}}, "rough_addition_to_the_shifts_beside_the_defect_if_it_were_alone,_with_no_background_or_free_carriers,_as_a_point_charge_in_the_film's_calculated_static_permittivity_eV": -0.18, "mean_seconds_for_one_hole_on_16_vCPUs,_with_the_last_two_starting_from_r²SCAN's_orbitals": {"the start in PBEsol": 234, "r²SCAN": 366, "LAK": 444, "HSE06": 2446}, "run_times": ["r²SCAN ground state, with core levels and field gradients, in VASP, 2 runs (162 to 163 atoms): 386 to 465 s each on 16 vCPUs (AMD EPYC, Intel Xeon).", "single points with a core hole in r²SCAN, then LAK, then HSE06, in VASP, 2 runs (163 atoms): 3,301 to 3,680 s each on 16 vCPUs (AMD EPYC).", "LAK ground state, with core levels and field gradients, in VASP (163 atoms): 657 s on 16 vCPUs (Intel Xeon).", "HSE06 ground state, with core levels and field gradients, in VASP (163 atoms): 2,875 s on 16 vCPUs (Intel Xeon)."]}